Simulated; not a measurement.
{"formula": "TiPd2Au4", "space_group": "C2/m", "property": "band gap", "method": {"name": "HSE06, without phonons or spin–orbit coupling", "program": "dft", "known_error": "In our tests HSE06 closed several narrow gaps, of up to 0.3 eV, and an optical one of 0.75 eV. A zero can also be false where the real crystal has a lower symmetry."}, "structure": {"cell": {"a": 9.164, "b": 3.924, "c": 6.42, "beta": 97.56}, "sites": [["Ti", "2a", 0, 0, 0], ["Pd", "4i", 0.4351, 0, 0.2769], ["Au", "4i", 0.1423, 0, 0.4233], ["Au", "4i", 0.2863, 0, 0.8628]], "relaxed_in": "r²SCAN", "starting_structure": "a guess, made by putting other elements into another crystal's structure, and relaxing or resizing it with learned potentials"}, "values": {"band_gap_eV": 0.0, "band_gap_with_spin_orbit_eV": null}, "ground_state": {"method": "r²SCAN", "program": "dft", "energy_above_hull_meV_per_atom": 0, "band_gap_eV": 0.0, "band_gap_with_spin_orbit_eV": 0.0, "magnetic_order": "none"}, "notes_on_the_results": {"notes": ["HSE06 with spin–orbit coupling wasn't run, since so plain a metal would have no gap with it either."]}, "run_times": {"this_property": ["HSE06 single point with band energies (7 atoms, 162 k-points, bands at 13 k-points): 30 s on 16 vCPUs (AMD EPYC)."]}}